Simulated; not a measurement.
{"formula": "AgBiF5", "space_group": "C2/c", "property": "magnetic ground state among collinear orders", "method": {"name": "r²SCAN", "program": "dft", "known_error": "On insulators without a U in our tests, it told rightly whether a magnet has a net moment or is an antiferromagnet in 124 of 135, missed measured ordered moments by 0.4 μB on average, and gave an order to 9 of 22 that really have none. Its competing phases and elements may have used any of our builds. Put on one zero, their energies agreed within 0.13 meV per atom in nine of ten, but about one magnetic run in fifty ended in another state."}, "notes": ["The moments are spins alone, and a site's is that within a sphere whose radius is about 0.4 of its atom's shortest bond.", "A label such as F3 counts that element's sites, in the structure's order.", "The values with spin–orbit coupling rest on a further run, with no atom moved and the spins started along c. All the others leave it out."], "caution": "Some of these results are doubtful; see the notes after them.", "values": {"magnetic_order": "antiferromagnetic", "kind_of_order_is_decided_in_this_method": true, "net_moment_μB_per_formula_unit": 0.0, "site_moments_μB": {"Ag": [0.45, -0.45], "F3": [0.08, -0.08]}, "with_spin_orbit": {"sizes_of_spin_moments_μB": {"Ag": 0.44}}, "without_it_on_the_same_k_points": {"sizes_of_spin_moments_μB": {"Ag": 0.45}}, "list_of_orders": [{"order": "the ground state's order (spins opposed in all of the Ag–Ag pairs at 4.30 Å and all at 5.64 Å)", "energy_meV_per_magnetic_atom": -19.8}, {"order": "spins opposed in half of the Ag–Ag pairs at 4.30 Å and half at 5.64 Å (0.3 μB on Ag)", "energy_meV_per_magnetic_atom": -11.1}, {"order": "spins opposed in none of the Ag–Ag pairs at 4.30 Å and half at 5.64 Å (0.3 μB on Ag)", "energy_meV_per_magnetic_atom": -8.8}, {"order": "spins opposed in half of the Ag–Ag pairs at 4.30 Å and none at 5.64 Å (0.3 μB on Ag)", "energy_meV_per_magnetic_atom": -7.2}, {"order": "no moments", "energy_meV_per_magnetic_atom": 0}]}, "structure": {"cell": {"a": 9.547, "b": 6.978, "c": 8.515, "beta": 116.9}, "sites": [["Ag", "4e", 0, 0.468, 0.25], ["Bi", "4a", 0, 0, 0], ["F", "4e", 0, 0.1184, 0.25], ["F", "8f", 0.0183, 0.3073, 0.9545], ["F", "8f", 0.2421, 0.4655, 0.3611]], "relaxed_in": "r²SCAN", "starting_structure": "a calculated one from the Alexandria database"}, "ground_state": {"method": "r²SCAN", "program": "dft", "energy_above_hull_meV_per_atom": 124}, "notes_on_the_results": {"notes": ["By their coarse meshes of k-points, the list's energies can be several meV off.", "Another structure of this formula, one from Alexandria in space group C2/c too but with its atoms arranged differently, lies 65 meV per atom below the crystal.", "Spins are opposed in all of the Ag–Ag pairs at 4.28 Å and in all at 5.64 Å. The spins form alternating (001) layers, 3.8 Å apart.", "This is the lowest state found from 13 collinear starts. The list's distances and energies, per Ag, are from rougher runs with fewer k-points, on the structure relaxed from parallel spins. With the two compared states relaxed and with the full k-points, this state lies 42 meV per Ag below the state without moments. The list leaves out further states, from −6.6 up.", "This order ends lower than in the list, after a relaxation that shifts atoms by up to 0.07 Å.", "Without a U, the gap in r²SCAN of a compound with moments on an open d shell can be several times too narrow."]}}